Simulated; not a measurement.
{"formula": "CsAmNb2O7", "space_group": "Pmc2_1", "property": "band gap", "method": {"name": "HSE06, without phonons or spin–orbit coupling", "program": "our DFT code", "known_error": "We have no test on such magnets, and in our tests on four magnetic dioxides of actinides HSE06 missed the measured gap by 0.3 eV on average."}, "notes": ["With americium this gap may depend on the code: in our one test, of its diiodide, VASP's was 0.4 eV narrower than our DFT code's.", "Spin–orbit coupling, which is left out, splits a partly filled f shell, and may change this gap markedly.", "The remaining notes are on the crystal's structure and ground state.", "Nearly all the compounds of Am from which the hull is built are copies of like elements' compounds, so a missing competing phase is likelier than usual.", "A partly filled 5f shell has several states in r²SCAN, and a calculation can end in one that is up to 0.1 eV per atom above the lowest, with another gap and another ranking of the magnetic orders. In our tests against measurement, r²SCAN bound trivalent americium too weakly, by about 0.8 eV for each Am atom, and tetravalent by 0.4. So it can make americium divalent where it really isn't.", "The ground state's moments on americium are the spins alone, without the orbital moments that spin–orbit coupling brings. In trivalent americium, the usual kind, the orbital moment cancels the spin, so americium may really have no moment.", "r²SCAN puts the filled 5f levels of americium too high and the empty ones too low, so the real gap may be much wider than r²SCAN's, as it was by 1.5 to 2 eV in our tests of three dioxides.", "r²SCAN can choose the wrong magnetic order, or give one to a crystal that really has none."], "caution": "The crystal's structure or ground state is in some doubt; see the notes after the results.", "structure": {"cell": {"a": 11.345, "b": 5.426, "c": 5.457}, "sites": [["Cs", "2a", 0, 0.2391, 0], ["Am", "2b", 0.5, 0.2451, 0.0222], ["Nb", "4c", 0.2985, 0.2495, 0.4881], ["O", "2b", 0.5, 0.1778, 0.4602], ["O", "4c", 0.1445, 0.2936, 0.4963], ["O", "4c", 0.312, 0.058, 0.1698], ["O", "4c", 0.3536, 0.4614, 0.7645]], "relaxed_in": "r²SCAN", "starting_structure": "a guess, made by putting other elements into another crystal's structure, with its cell estimated from like compounds, by learned potentials and a fit to DFT's volumes"}, "values": {"band_gap_eV": 2.7, "gap_type": "direct", "valence_top_at": "Γ", "conduction_bottom_at": "Γ", "least_direct_gap_eV": 2.7, "band_gap_with_spin_orbit_eV": null}, "ground_state": {"method": "r²SCAN", "program": "our DFT code", "energy_above_hull_meV_per_atom": 15, "band_gap_eV": 0.55, "band_gap_with_spin_orbit_eV": 0.47, "magnetic_order": "ferromagnetic", "kind_of_order_is_decided_in_this_method": false}, "notes_on_the_results": {"notes": ["Both edges belong to the majority spin.", "HSE06 with spin–orbit coupling isn't set up here for magnets. The change that the coupling makes in r²SCAN would leave a gap of 2.62 eV, but what it does to this partly filled shell there needn't hold in HSE06.", "The remaining notes are on the crystal's structure and ground state.", "The magnetic order is undecided, since the lowest states are too close to rank with confidence."]}, "run_times": {"this_property": ["Our DFT code, HSE06 single point with band energies, 2 runs (22 atoms, 24 k-points, bands at 5 k-points, spin-polarised): 5.1 to 8.5 min each on 16 vCPUs (Intel Xeon).", "Our DFT code, PBEsol+U single point, 2 runs (22 atoms, 8 k-points, spin-polarised): 27 to 29 s each on 4 vCPUs (Intel Xeon).", "Our DFT code, PBEsol+U search for the lowest filling of the orbitals (22 atoms, 8 k-points, spin-polarised, light settings): 85 s on 4 vCPUs (Intel Xeon).", "Together these used 3.8 vCPU-hours."]}}